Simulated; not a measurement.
{"formula": "Ru2Ge3", "space_group": "P-4c2", "property": "a calculation that gave no result", "of": "the gap in a hybrid that is tuned to an exact condition in this crystal", "method": {"name": "an optimally tuned hybrid, starting from the crystal as relaxed in r²SCAN", "program": "Our DFT code; Quantum ESPRESSO 7.5 and the patched development version 8.0dev_s227 for the tuning; Wannier90 4.0.3", "in_general": "It is a PBE-based variant of Wing et al.'s hybrid (arXiv:2012.03278). Exact exchange has a share 1/ε∞ at long range. At short range it is tuned until removing an electron from a valence Wannier function costs its level's depth. Elements beyond Ni bring spin–orbit coupling. On 16 simple solids' measured cells, ours missed measured gaps by 0.13 eV on average, 0.4 at worst, allowing for omitted zero-point motion. Quantum ESPRESSO gives the energies, Wannier90 the function, pydefect the images' term and our DFT code the bands. Our own scripts find the share and the function's level and spread, and take spin–orbit coupling and off-mesh edges from a simpler hybrid."}, "notes": ["Its times may leave out other runs that it had begun."], "structure": {"cell": {"a": 5.736, "c": 9.278}, "sites": [["Ru", "2a", 0, 0, 0.25], ["Ru", "2d", 0.5, 0.5, 0], ["Ru", "4i", 0, 0.5, 0.1233], ["Ge", "4e", 0.3265, 0.3265, 0.25], ["Ge", "8j", 0.1517, 0.2823, 0.9143]], "relaxed_in": "r²SCAN", "starting_structure": "a calculated one from the Materials Project"}, "notes_on_the_results": {"notes": ["The electrons did not reach self-consistency in the tuning's supercell."]}, "run_times": {"this_calculation": ["Our DFT code, r²SCAN DFPT permittivity and Born charges with their ground state (20 atoms, 128 k-points, further k-points of its own for the field's response): 6.4 min on 16 vCPUs (Intel Xeon)."]}}